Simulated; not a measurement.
{"formula": "Cu6Sn5", "space_group": "C2/c", "property": "the elastic constants, and the bulk, shear and Young's moduli, in a hybrid", "method": {"name": "small strains in a hybrid, starting from the crystal as relaxed in PBE0", "program": "dft", "run_in": "PBE0", "as_run": ["The DFT code strained the relaxed crystal in PBE0. Its stresses are corrected for a coarse k-mesh by runs of r²SCAN. r²SCAN has next to no gap there, so a second coarse mesh checks that correction. With unscreened exchange a metal's shear constants may be further off."], "in_general": "The crystal is strained slightly along each independent direction, in the hybrid that relaxed it and its own magnetic order. Each cell's atoms are relaxed on a coarse k-mesh, and r²SCAN's change of stress on a fine one corrects for that, except in a magnetic or correlated insulator, or where a strain nearly closes r²SCAN's gap. The moduli are Hill's means at 0 K. The DFT code relaxes the crystal and each strained cell's atoms, and gives the stresses. Our own scripts combine them and fit the constants.", "caveats": ["Those differ slightly, which adds to the error of any difference between the runs, and can by itself fail a check."]}, "caution": "Some of these results are doubtful; see the notes after them.", "structure": {"cell": {"a": 11.064, "b": 7.286, "c": 9.876, "beta": 98.8}, "sites": [["Cu", "4a", 0, 0, 0], ["Cu", "4e", 0, 0.1606, 0.25], ["Cu", "8f", 0.1001, 0.4732, 0.2013], ["Cu", "8f", 0.194, 0.004, 0.8902], ["Sn", "4e", 0, 0.8001, 0.25], ["Sn", "8f", 0.1093, 0.3367, 0.4708], ["Sn", "8f", 0.2155, 0.1538, 0.1427]], "relaxed_in": "PBE0", "starting_structure": "a measured one from the Crystallography Open Database"}, "values": {"bulk_modulus_in_GPa": 87, "shear_modulus_in_GPa": 52, "Young's_modulus_in_GPa": 129}, "notes_on_the_results": {"notes": ["The DFT code strained the relaxed crystal in PBE0. Its stresses are corrected for a coarse k-mesh by runs of r²SCAN. r²SCAN has next to no gap there, so a second coarse mesh checks that correction. With unscreened exchange a metal's shear constants may be further off.", "Elastic constants in GPa (atoms relaxed under strains of about 2%, x along a and y in the plane of a and b): C₁₁ = 158, C₁₂ = 56.0, C₁₃ = 49.7, C₂₂ = 162, C₂₃ = 52.6, C₃₃ = 151, C₄₄ = 49.3, C₅₅ = 51.2, C₆₆ = 54.5, C₁₅ = −7.6, C₂₅ = 9.4, C₃₅ = 0.6, C₄₆ = −2.6.", "A polycrystal, by Hill's mean: bulk modulus 87.5 GPa, shear modulus 51.5 GPa, Young's modulus 129 GPa, Poisson's ratio 0.25.", "With 18 k-points on the coarse mesh in place of 16, the bulk and shear moduli are 88.2 and 45.7 GPa, and single strains' stiffnesses move by up to 31%.", "Held at PBE0's lattice and not its own, and with its atoms relaxed, r²SCAN gives a bulk modulus of 87.8 GPa and a shear modulus of 40.4 GPa."], "on_the_method": {"caveats": ["With 18 k-points on the coarse mesh in place of 16, the bulk and shear moduli are 88.2 and 45.7 GPa, and single strains' stiffnesses move by up to 31%."]}}, "run_times": {"this_calculation": ["r²SCAN relaxation in a fixed cell for the elastic constants, 9 runs (22 atoms, 384 k-points, 5 steps): 3.4 to 12 min each on 16 vCPUs, summing to 65 min.", "PBE0 relaxation in a fixed cell for the elastic constants, 8 runs (22 atoms, 16 k-points): from 5.1 min (4 steps) to 34 min (7 steps) on 16 vCPUs, summing to 1.9 h.", "r²SCAN single point for the elastic constants, 16 runs (22 atoms): from 11 s (16 k-points) to 16 s (18 k-points) on 4 vCPUs (AMD EPYC), summing to 3.8 min.", "r²SCAN single point for the elastic constants, 8 runs (22 atoms, 384 k-points): 56 to 86 s each on 16 vCPUs, summing to 9.9 min.", "PBE0 single point for the elastic constants, 8 runs (22 atoms, 18 k-points): 1.8 to 6.4 min each on 16 vCPUs, summing to 26 min.", "Together these used 57 vCPU-hours."]}}